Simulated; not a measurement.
{"formula": "La2Rh4ZnSb3", "space_group": "P-4m2", "property": "relaxed structure and formation energy", "method": {"name": "r²SCAN", "program": "dft", "known_error": "On compounds other than oxides and halides in our tests, it missed measured formation enthalpies by 0.06 eV per atom and volumes by 1.6% on average. Its competing phases and elements may have used any of our builds. Put on one zero, their energies agreed within 0.13 meV per atom in nine of ten, but about one magnetic run in fifty ended in another state."}, "notes": ["A learned potential took the relaxation's first steps, and DFT finished it. No distortion of lower symmetry was looked for, except any that an order of spins or orbitals brings, so the crystal may be unstable against one.", "The values with spin–orbit coupling rest on a further run, with no atom moved and the spins started along c. All the others leave it out.", "The hull is built from a list of measured and predicted phases of these elements, in the same method. Most of those were relaxed by a learned potential and then loosely by DFT, which in a few left the potential's cell as it was.", "In our tests the cohesive energies of 22 transition metals missed by 0.4 eV per atom on average, and a compound carries its elements' errors in proportion.", "The states at the Fermi level are averaged over about 0.1 eV.", "A label such as Rh1 counts that element's sites, in the structure's order.", "Our list of phases has no other structure of this formula, so none was compared.", "The magnetic orders were compared without spin–orbit coupling, which is strong on Rh, and can change which is lowest."], "caution": "Some of these results are doubtful; see the notes after them.", "structure": {"cell": {"a": 4.453, "c": 10.568}, "sites": [["La", "2g", 0, 0.5, 0.2553], ["Rh", "1a", 0, 0, 0], ["Rh", "1b", 0.5, 0.5, 0], ["Rh", "2g", 0, 0.5, 0.6225], ["Zn", "1c", 0.5, 0.5, 0.5], ["Sb", "1d", 0, 0, 0.5], ["Sb", "2g", 0, 0.5, 0.866]], "relaxed_in": "r²SCAN", "before_relaxation": {"source": "a calculated one from the Alexandria database", "space_group": "P-4m2", "cell": {"a": 4.45, "c": 10.721}, "sites": [["La", "2g", 0, 0.5, 0.2568], ["Rh", "1a", 0, 0, 0], ["Rh", "1b", 0.5, 0.5, 0], ["Rh", "2g", 0, 0.5, 0.6255], ["Zn", "1c", 0.5, 0.5, 0.5], ["Sb", "1d", 0, 0, 0.5], ["Sb", "2g", 0, 0.5, 0.8655]]}}, "values": {"formation_energy_eV_per_atom": -0.91, "energy_above_hull_meV_per_atom": 0, "cohesive_energy_eV_per_atom": 4.78, "band_gap_eV": 0.0, "states_at_fermi_level_per_eV_per_atom": 0.5, "unenhanced_sommerfeld_coefficient_mJ_per_K2_per_mol_of_atoms": 1.18, "density_g_per_cm3": 8.88, "volume_Å3_per_atom": 20.95, "magnetic_order": "antiferromagnetic", "kind_of_order_is_decided_in_this_method": false, "net_moment_μB_per_formula_unit": 0.0, "formation_energy_with_spin_orbit_eV_per_atom": -0.906, "band_gap_with_spin_orbit_eV": 0.0, "states_at_fermi_level_with_spin_orbit_per_eV_per_atom": 0.52, "dimensions_of_bonding": 3, "is_polar": false, "nearest_neighbours_Å": {"Rh–Sb": 2.57, "Rh–Zn": 2.58, "La–Sb": 3.4}, "neighbours": {"La": "6 Sb (4 at 3.40 and 2 at 3.41 Å), 8 Rh (4 at 3.40 and 4 at 3.50 Å) and 2 Zn at 3.41 Å", "Rh1 and Rh2": "4 Sb at 2.64 Å, 4 Rh at 3.15 Å and 4 La at 3.50 Å", "Rh3": "3 Sb (1 at 2.57 and 2 at 2.58 Å), 2 Zn at 2.58 Å and 4 La at 3.40 Å", "Zn": "4 Rh at 2.58 Å, 4 Sb at 3.15 Å and 4 La at 3.41 Å [distorted cuboctahedron]", "Sb1": "4 Rh at 2.58 Å, 4 Zn at 3.15 Å and 4 La at 3.41 Å", "Sb2": "5 Rh (1 at 2.57 and 4 at 2.64 Å) and 4 La at 3.40 Å"}, "lowest_mixture_of_other_formulas": [{"formula": "LaRh2Sb2", "space_group": "P4/nmm", "share_of_atoms": 0.4, "formation_energy_eV_per_atom": -0.944, "structure_is_by_analogy": true}, {"formula": "LaRhSb", "space_group": "Pnma", "share_of_atoms": 0.36, "formation_energy_eV_per_atom": -1.1, "structure_is_from": "the Materials Project"}, {"formula": "Rh6Zn5Sb", "space_group": "Immm", "share_of_atoms": 0.24, "formation_energy_eV_per_atom": -0.505, "structure_is_from": "Alexandria"}], "energy_above_that_mixture_meV_per_atom": -15}, "notes_on_the_results": {"notes": ["The formation energy is relative to double hcp La, fcc Rh, hcp Zn and rhombohedral Sb.", "The magnetic order is undecided, since the lowest states are too close to rank with confidence. DFT often gives a metal weak moments that the real one lacks, so this one's may not be real."]}, "run_times": {"relaxation_and_ground_state": ["The learned potential PET-MAD, first guess at the structure, which DFT may not use (10 atoms): 13 s on 4 vCPUs (AMD EPYC).", "r²SCAN single point, 6 runs: from 11 s (10 atoms, 144 k-points, light settings) to 80 s (20 atoms, 72 k-points, spin-polarised, light settings) on 4 vCPUs (AMD EPYC), summing to 3.6 min.", "r²SCAN single point, 9 runs (spin-polarised): from 23 s (10 atoms, 432 k-points) to 48 s (20 atoms, 256 k-points) on 16 vCPUs (AMD EPYC), summing to 5.3 min.", "r²SCAN relaxation, 4 runs (spin-polarised): from 38 s (10 atoms, 196 k-points, 8 steps) to 2.8 min (20 atoms, 256 k-points, 5 steps) on 16 vCPUs (AMD EPYC), summing to 4.8 min.", "r²SCAN single point with band energies (20 atoms, 256 k-points, bands at 75 k-points, spin-polarised): 97 s on 16 vCPUs (AMD EPYC).", "r²SCAN single point with density of states (20 atoms, 50 k-points, 400-point k-mesh for the density of states, spin-polarised): 38 s on 16 vCPUs (AMD EPYC).", "r²SCAN+SOC single point with density of states (20 atoms, 50 k-points, 400-point k-mesh for the density of states): 99 s on 16 vCPUs (AMD EPYC).", "Together these used 4.0 vCPU-hours."]}}